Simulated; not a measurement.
{"formula": "Mg2Cu3Si", "space_group": "P6_3/mmc", "property": "Seebeck coefficient against doping and temperature", "of": {"carriers": "holes"}, "method": {"name": "Boltzmann equation at a constant relaxation time, on r²SCAN's bands with spin–orbit coupling", "program": "The DFT code and BoltzTraP2 26.3.1", "known_error": "In our tests on six undoped semimetals at 300 K, it had the wrong sign in four, and missed the measured coefficients by 9 to 177 μV/K. In later tests with the DFT code on ScAs and WSi₂, whose bands overlap by over 1 eV, it had the right signs, and missed their small coefficients by up to 7 μV/K. Our only test on a doped crystal whose bands overlap by over 0.1 eV in r²SCAN was Cu₃SbSe₄, which is really a semiconductor, and there it missed measured coefficients by up to 340 μV/K."}, "notes": ["Each mass is that of one parabolic band with as many holes and the same conductivity or Seebeck coefficient. Those are of the holes alone, and count the undoped crystal's own among them.", "The values without an axis are for grains of all orientations side by side.", "While one sign of carrier conducts, the coefficient depends on how the relaxation time changes with energy, and not on its length. The second set of values has scattering in proportion to the density of states, which in doped crystals missed measurements by more, nearly always falling short, and sometimes had the wrong sign. Among undoped semimetals it had the measured sign in CoSi, NbP, NbAs, TaAs and ScAs, but on r²SCAN's bands not in Fe₂VAl.", "Doping only moves the Fermi level in the static crystal's bands, which is crude at 10²¹ per cm³. Phonon drag and polarons are left out, and whether the crystal can be so doped or so heated isn't calculated."], "caution": "Some of these results are doubtful; see the notes after them.", "structure": {"cell": {"a": 4.977, "c": 7.821}, "sites": [["Mg", "4f", "1/3", "2/3", 0.0607], ["Cu", "6h", 0.8316, 0.6632, 0.25], ["Si", "2a", 0, 0, 0]], "relaxed_in": "r²SCAN", "starting_structure": "a calculated one from the Materials Project"}, "values": {"seebeck_coefficient_microvolt_per_K": null}, "ground_state": {"method": "r²SCAN", "program": "dft", "energy_above_hull_meV_per_atom": 0, "magnetic_order": "none"}, "notes_on_the_results": {"notes": ["The interpolation misses further points by about 19 meV and puts a band edge 86 meV beyond every calculated level, which is more than our check allows. So the figures are only a guide, and aren't counted as this crystal's values.", "The undoped crystal's own electrons and holes change the coefficient by 10 μV/K or more up to 10²¹ per cm³ at 300 K, up to 10²¹ at 600 K and up to 10²¹ at 900 K, and the second set's often at heavier doping and lower temperature too. Those values hang on the overlap, and on giving electrons and holes the same relaxation time. r²SCAN can close a real gap.", "The bands have an overlap of 2.12 eV, against an overlap of 2.21 eV without spin–orbit coupling. A narrow gap or an overlap can change much with the method, and these results with it.", "Within 0.3 eV of their top, the valence bands have maxima at K (2 valleys). Valleys with a barrier of under 15 meV between them count as one.", "BoltzTraP2 interpolated the bands from 680 k-points that symmetry leaves distinct, and misses further points in and around the overlap by about 19 meV.", "If the real crystal has a gap, even HSE06 may leave it too narrow or closed, since the structure was relaxed without one, which can move the bonds that set it.", "The undoped values hang on the overlap, and the coefficient above all on the assumption that electrons and holes have the same relaxation time. At 300 K the two sets disagree even in its sign, so the bands alone don't settle it.", "The highest power factor is sought among the dopings of 10¹⁷ to 10²¹ per cm³ that give the coefficient the carriers' own sign, and leave the Fermi level within 0.5 eV of the overlap. At 600 and 900 K it is still rising at one of those limits. At 300, 600 and 900 K its coefficient is under 100 μV/K in size, so the carriers' own conduction of heat would leave a poor thermoelectric."]}, "run_times": {"this_property": ["r²SCAN+SOC single point with band energies, 6 runs (12 atoms, 486 k-points): from 32 s (bands at 30 k-points) to 52 s (bands at 174 k-points) on 16 vCPUs (AMD EPYC), summing to 4.4 min.", "BoltzTraP2, band interpolation and Boltzmann transport (12 atoms, 16 bands, 680 irreducible k-points): 32 s on 4 vCPUs (AMD EPYC).", "BoltzTraP2, band interpolation and search for valleys (12 atoms, 16 bands, 680 irreducible k-points): 24 s on 4 vCPUs (AMD EPYC).", "Together these used 74 vCPU-minutes."]}}